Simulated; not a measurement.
{"formula": "YMg2Zn10", "space_group": "Fmmm", "property": "Bader charges", "method": {"name": "r²SCAN, with Bader's analysis of the density", "program": "our DFT code", "known_error": "In our tests on over 100 crystals, our DFT code's and VASP's mean charges of an element differed by 0.01 e in the median, and by about 0.3 e at most, in perchlorates, where our DFT code's match a calculation with all the electrons."}, "notes": ["Sites are numbered by element in the order of the structure's list, and are given only where an element's atoms differ by 0.05 e or more.", "A Bader charge is not an oxidation state: in a salt it's usually smaller, and in an alloy it also counts how the atoms share the space.", "Our own script averages the atoms' charges, and gives any maximum of the density on a bond between two like atoms of a non-metal or metalloid to those atoms.", "Electrons between the atoms, as in an electride, count as an atom's unless the density has a maximum there."], "structure": {"cell": {"a": 5.438, "b": 12.244, "c": 12.732}, "sites": [["Y", "4a", 0, 0, 0], ["Mg", "8d", 0.25, 0, 0.25], ["Zn", "8e", 0.25, 0.25, 0], ["Zn", "16m", 0, 0.1096, 0.3963], ["Zn", "16m", 0, 0.1833, 0.1721]], "relaxed_in": "r²SCAN", "starting_structure": "a calculated one from the Alexandria database"}, "values": {"mean_charges_e": {"Y": 1.59, "Mg": 1.5, "Zn": -0.46}, "charges_of_unlike_sites_e": {"Zn1": -0.17, "Zn2": -0.57, "Zn3": -0.49}, "mean_basin_volumes_Å3": {"Y": 17.0, "Mg": 6.0, "Zn": 18.3}}, "ground_state": {"method": "r²SCAN", "program": "our DFT code", "energy_above_hull_meV_per_atom": 95, "magnetic_order": "none"}, "run_times": {"this_property": ["Our DFT code, r²SCAN single point with Bader charges (13 atoms, 384 k-points): 33 s on 4 vCPUs (AMD EPYC)."]}}